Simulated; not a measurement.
{"formula": "Cr4GaGeN2", "space_group": "P-6m2", "property": "magnetic ground state among collinear orders", "method": {"name": "r²SCAN", "program": "dft", "known_error": "On metals of V to Ni other than oxides and halides in our tests, it told rightly whether a magnet has a net moment or is an antiferromagnet in 82 of 96, made strong magnets' net moments 14% too large on average, and gave moments to 13 of 22 that have no magnetic order. Its competing phases and elements may have used any of our builds. Put on one zero, their energies agreed within 0.13 meV per atom in nine of ten, but about one magnetic run in fifty ended in another state."}, "notes": ["The moments are spins alone, and a site's is that within a sphere whose radius is about 0.4 of its atom's shortest bond.", "A label such as Cr1 counts that element's sites, in the structure's order.", "Plain r²SCAN's moments in the antiferromagnetic metals that we tested were about right where the measured ones are large, but 1 to 2 μB too high where those are about 2 μB or less. Plain r²SCAN also gives moments, small or large, to many metals that have no magnetic order."], "caution": "Some of these results are doubtful; see the notes after them.", "structure": {"cell": {"a": 2.921, "c": 12.69}, "sites": [["Cr", "2g", 0, 0, 0.3451], ["Cr", "2h", "1/3", "2/3", 0.1633], ["Ga", "1a", 0, 0, 0], ["Ge", "1d", "1/3", "2/3", 0.5], ["N", "2i", "2/3", "1/3", 0.2503]], "relaxed_in": "r²SCAN", "starting_structure": "a calculated one, made by putting other elements into a structure from the Materials Project or the Crystallography Open Database and relaxing it with the learned potential PET-OMat"}, "values": {"magnetic_order": "antiferromagnetic", "kind_of_order_is_decided_in_this_method": true, "net_moment_μB_per_formula_unit": 0.0, "site_moments_μB": {"Cr1": [2.37, -2.37], "Cr2": [2.11, -2.11], "Ge": [0.07, -0.07]}, "list_of_orders": [{"order": "spins opposed in 2/3 of the Cr1–Cr2 pairs at 2.81 Å, none of the Cr1–Cr1 pairs at 3.98 Å, none of the Cr1–Cr2 pairs at 4.06 Å and none of the Cr2–Cr2 pairs at 4.12 Å", "energy_meV_per_magnetic_atom": -105}, {"order": "the ground state's order (spins opposed in 1/3 of the Cr1–Cr2 pairs at 2.81 Å, none of the Cr1–Cr1 pairs at 3.98 Å, all of the Cr1–Cr2 pairs at 4.06 Å and none of the Cr2–Cr2 pairs at 4.12 Å)", "energy_meV_per_magnetic_atom": -92}, {"order": "spins opposed in 2/3 of the Cr1–Cr2 pairs at 2.81 Å, all of the Cr1–Cr1 pairs at 3.98 Å, none of the Cr1–Cr2 pairs at 4.06 Å and none of the Cr2–Cr2 pairs at 4.12 Å", "energy_meV_per_magnetic_atom": -66}, {"order": "parallel spins", "energy_meV_per_magnetic_atom": 0}]}, "ground_state": {"method": "r²SCAN", "program": "dft", "energy_above_hull_meV_per_atom": 65}, "notes_on_the_results": {"notes": ["By their coarse meshes of k-points, the list's energies can be several meV off.", "Spins are opposed in 1/3 of the Cr1–Cr2 pairs at 2.86 Å and in 2/3 of the Cr1–Cr1 pairs at 2.92 Å. The pairs that N bridges at over 140° are Cr–N–Cr at 4.09 Å (178°), all opposed.", "This is the lowest state found from 19 collinear starts. The list's distances and energies, per Cr, are from rougher runs with fewer k-points, on the structure relaxed from parallel spins. With the two compared states relaxed and with the full k-points, this state lies 139 meV per Cr below parallel spins. The order that is lowest in the list was relaxed too, and ended clearly higher. The list leaves out further states, from −60 up.", "In its magnetic order, a distortion strains the crystal by up to 2.7% and shifts atoms by up to 0.09 Å, which is averaged out in the structure that is given. Before that averaging, Cr2 has 3 N (2 at 1.99 and 1 at 2.07 Å); Cr1 has 3 N (1 at 2.04 and 2 at 2.09 Å)."]}}